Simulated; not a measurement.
{"formula": "C11H10N2O4", "space_group": "P-1", "property": "band gap", "method": {"name": "HSE06, without phonons or spin–orbit coupling, but for the values that name the coupling", "program": "dft", "known_error": ""}, "notes": ["Coordinates of k are in the reciprocal axes of the conventional cell."], "values": {"band_gap_eV": 3.91, "gap_type": "indirect, but nearly direct", "valence_top_at": "zone-boundary point k = (0, 0.5, 0.5)", "conduction_bottom_at": "Γ", "least_direct_gap_eV": 3.94, "least_direct_gap_at": "zone-boundary point k = (0, 0.5, 0.5)", "band_gap_with_spin_orbit_eV": 3.91}, "structure": {"cell": {"a": 5.523, "b": 9.238, "c": 11.451, "alpha": 67.86, "beta": 77.38, "gamma": 74.19}, "sites": [["C", "2i", 0.0281, 0.1963, 0.082], ["C", "2i", 0.1161, 0.6618, 0.91], ["C", "2i", 0.1799, 0.2568, 0.2178], ["C", "2i", 0.2493, 0.3488, 0.3826], ["C", "2i", 0.2958, 0.8748, 0.5826], ["C", "2i", 0.3308, 0.2469, 0.3105], ["C", "2i", 0.3593, 0.2344, 0.8109], ["C", "2i", 0.3962, 0.3389, 0.4705], ["C", "2i", 0.3751, 0.7725, 0.5119], ["C", "2i", 0.4146, 0.7084, 0.1769], ["C", "2i", 0.4406, 0.866, 0.6706], ["H", "2i", 0.0163, 0.1255, 0.0282], ["H", "2i", 0.0868, 0.5233, 0.8033], ["H", "2i", 0.0716, 0.4356, 0.37], ["H", "2i", 0.0515, 0.7301, 0.223], ["H", "2i", 0.1201, 0.9636, 0.5693], ["H", "2i", 0.2772, 0.5845, 0.9558], ["H", "2i", 0.2618, 0.7803, 0.4425], ["H", "2i", 0.3307, 0.4175, 0.5264], ["H", "2i", 0.3548, 0.0473, 0.1693], ["H", "2i", 0.3747, 0.9468, 0.7246], ["O", "2i", 0.1654, 0.3423, 0.7767], ["O", "2i", 0.1981, 0.7754, 0.2287], ["O", "2i", 0.3765, 0.0885, 0.8393], ["O", "2i", 0.4417, 0.6138, 0.1223], ["N", "2i", 0.0191, 0.6269, 0.8258], ["N", "2i", 0.2094, 0.1483, 0.1612]], "relaxed_in": "r²SCAN+rVV10", "starting_structure": "a measured one from the Crystallography Open Database"}, "ground_state": {"method": "r²SCAN+rVV10", "program": "dft", "energy_above_hull_meV_per_atom": 190, "band_gap_eV": 3.21, "magnetic_order": "none"}, "notes_on_the_results": {"notes": ["Spin–orbit coupling doesn't change the gap in r²SCAN on this structure, and so is taken not to change HSE06's.", "The remaining notes are on the crystal's structure and ground state.", "Its volume ends 7% smaller than in the measured structure from which it began. The calculation leaves out thermal and zero-point expansion."]}, "run_times": {"this_property": ["HSE06 single point with band energies (54 atoms, 12 k-points, bands at 4 k-points): 19 s on 16 vCPUs (AMD EPYC).", "r²SCAN single point, 2 runs (54 atoms): 5 s (24 k-points) and 12 s (80 k-points) on 16 vCPUs (AMD EPYC).", "r²SCAN single point with band energies, 2 runs (54 atoms, 24 k-points): 8 s (bands at 30 k-points) and 17 s (bands at 109 k-points) on 16 vCPUs (AMD EPYC).", "r²SCAN+SOC single point with band energies (54 atoms, 24 k-points, with a search for the band edges over many further k-points): 14 s on 16 vCPUs (AMD EPYC).", "Together these used 20 vCPU-minutes.", "Of these, the runs added for a study of the band edges with spin–orbit coupling (methods run: r²SCAN, r²SCAN+SOC) used 15 vCPU-minutes.", "A calculation may also rest on runs that weren't added for it."]}}